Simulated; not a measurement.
{"formula": "Mg3Rh", "space_group": "P6_3cm", "property": "dilute substitutional solute", "of": {"solute": "Cu"}, "method": {"name": "r²SCAN supercell, relaxed in a fixed cell and corrected for its strain", "program": "dft", "known_error": "In pure non-magnetic metals, plain r²SCAN missed 22 measured heats of solution by 0.13 eV on average and up to 0.5, 32 changes of volume by 0.6 Å³ and up to 3.8, with transition metals' the worst, and 18 bindings with a vacancy by 0.07 eV and up to 0.2, and all three heats at saturation were 0.3 to 0.7 eV too high; no compound was checked."}, "notes": ["One atom of Cu took the place of one of Rh or Mg in a supercell of 72 atoms that repeats every 11.4 Å, and the atoms were relaxed in the fixed cell. Each of five unlike sites was calculated.", "An element's sites are numbered in the order in which the structure lists them."], "structure": {"cell": {"a": 7.902, "c": 8.185}, "sites": [["Mg", "2a", 0, 0, 0], ["Mg", "4b", "1/3", "2/3", 0.1147], ["Mg", "6c", 0.2845, 0, 0.2392], ["Mg", "6c", 0.3743, 0, 0.8978], ["Rh", "6c", 0.3277, 0, 0.5694]], "relaxed_in": "r²SCAN", "starting_structure": "a measured one from the Crystallography Open Database"}, "values": {"heat_of_solution_from_its_element_eV": null, "heat_of_solution_at_saturation_eV": null, "change_of_volume_Å3_per_solute_atom": null}, "ground_state": {"method": "r²SCAN", "program": "dft", "energy_above_hull_meV_per_atom": 6, "magnetic_order": "none"}, "notes_on_the_results": {"notes": ["With the Cu on Mg2, a check fails. Of the 45 atoms over 5.2 Å away, it moves 3 by more than the 0.5 Å that is allowed. The largest such move is Mg's 0.78 Å, so the supercell may be too small for it, or the crystal unstable. With the Cu on Mg4, a check fails. Of the 51 atoms over 5.0 Å away, it moves 4 by more than the 0.5 Å that is allowed. The largest such move is Mg's 0.80 Å, so the supercell may be too small for it, or the crystal unstable. So the numbers below are only as calculated, and none counts as a value.", "Its heat of solution on Rh is 0.19 eV, counted from fcc Cu (space group Fm-3m). That is for the growth of the host that favours the solute most, with a chemical potential, counted from the element at 0 K, of −1.11 eV for Rh, in equilibrium with solid Mg₂Rh from the Materials Project and solid Mg₄₄Rh₇ from the Materials Project. The heat would be 0.32 eV on Mg1, 0.33 eV on Mg2, 0.41 eV on Mg4 and 0.43 eV on Mg3, in the growth that favours each. At saturation the heat on Rh is 0.41 eV, with chemical potentials, counted from the elements at 0 K, of −0.23 eV for Cu and −1.11 eV for Rh, in equilibrium with solid Mg₂Rh from the Materials Project and solid Mg₄RhCu (structure by analogy). That heat depends on how stable solid Mg₄RhCu really is, for which only a predicted structure was used. The higher the heat at saturation, the less dissolves.", "With the Cu on Rh, relaxing moves the nearest atoms: 10 Mg by 0.04 Å outwards on average. The Cu stays on the site, and as nearest neighbours has 10 Mg at 2.67 to 3.19 Å. By the cell's stress and the host's bulk modulus, each atom of Cu would swell the crystal by 2.6 Å³, or 14% of a mean atom's volume. The Cu has next to no moment.", "On Mg1 the Cu would change the volume by −10.1 Å³, and has 3 Rh at 2.61 Å and 9 Mg at 2.87 to 3.00 Å. On Mg3 it would change the volume by −10.0 Å³, and has 3 Rh at 2.70 to 2.80 Å and 8 Mg at 2.74 to 3.02 Å.", "No site between the atoms was calculated. Each cell was relaxed again after the Cu had been pushed 0.3 Å off its place, so that no symmetry could hold it. That lowered the cell's energy by 0.16 eV for the lone Cu on Mg4, and the results above are for that form. A lower form may still have been missed. Zero-point motion and the entropy of vibrations are left out."]}, "run_times": {"this_property": ["Choice of a supercell: 2 s on 16 vCPUs (AMD EPYC).", "r²SCAN single point, 17 runs: from 18 s (24 atoms, 375 k-points) to 9.7 min (72 atoms, 5×5×5 k-mesh) on 16 vCPUs, summing to 54 min.", "r²SCAN relaxation in a fixed cell, 16 runs (72 atoms, 3×3×3 k-mesh): from 32 s (4 steps) to 4.8 min (5 steps) on 16 vCPUs, summing to 31 min.", "Together these used 22 vCPU-hours.", "Its runs, timed or not, include those on the perfect crystal, but not any shared ones behind its elements' energies and its competing phases."]}}